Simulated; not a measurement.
{"formula": "CsVF6", "space_group": "R-3m", "property": "spin–orbit splittings at the band edges", "method": {"name": "r²SCAN with spin–orbit coupling", "program": "dft", "known_error": "In our tests on 11 semiconductors with no atom heavier than tellurium, r²SCAN's split-off energies were typically 5% under the measured ones (in Carrier and Wei, arXiv:cond-mat/0403409), while its gaps are usually too narrow, and its spin splittings have had only one test against measurement (Sakano et al., arXiv:1205.3005)."}, "notes": ["The bands, and so the gap, were made self-consistent with spin–orbit coupling, with no atom moved.", "The crystal has an inversion, which with time reversal keeps every level twofold, so no band's spins are split.", "Coordinates of k are in the reciprocal axes of the conventional cell.", "The remaining notes are on the crystal's structure and ground state.", "The gap of a halide in r²SCAN is typically 25 to 35% too narrow, by our tests."], "caution": "The crystal's structure or ground state is in some doubt; see the notes after the results.", "structure": {"cell": {"a": 5.644, "c": 15.357}, "sites": [["Cs", "3a", 0, 0, 0], ["V", "3b", 0, 0, 0.5], ["F", "18h", 0.1488, 0.8512, 0.433]], "relaxed_in": "r²SCAN", "starting_structure": "a calculated one from the Alexandria database"}, "values": {"r²SCAN_gap_without_the_coupling_eV": 3.62, "r²SCAN_gap_with_the_coupling_eV": 3.59, "valence_top_at": "zone-boundary point k = (0, 0, 1.5)", "conduction_bottom_at": "Γ", "valence_spin_splitting_meV": 0, "valence_spin_splitting_coefficient_α_eV_Å": 0, "conduction_spin_splitting_meV": 0, "conduction_spin_splitting_coefficient_α_eV_Å": 0}, "ground_state": {"method": "r²SCAN", "program": "dft", "energy_above_hull_meV_per_atom": 11, "magnetic_order": "none"}, "notes_on_the_results": {"notes": ["Without the coupling, the valence edge at the zone-boundary point k = (0, 0, 1.5) has three levels within 163 meV. With it, the second pair of levels there lies 37 meV lower than the first, and the third 185 meV lower. The closest fit to one threefold level has a split-off energy of 59 meV. That doesn't count as a value, since unrelated levels can fit an energy so far under their spread by chance.", "Without the coupling, the conduction edge at Γ has three levels within 34 meV. With it, the second pair of levels there lies 26 meV higher than the first, and the third 69 meV higher. The closest fit to one threefold level has a split-off energy of 49 meV, with the reverse of the coupling's sign in p orbitals. That doesn't count as a value, since unrelated levels can fit so small an energy by chance.", "The remaining notes are on the crystal's structure and ground state.", "The crystal lies 11 meV per atom above another structure of this formula, one built by analogy with a form of CsNbF₆, in space group R-3."]}, "run_times": {"this_property": ["r²SCAN+SOC single point with band energies (8 atoms, 4×4×4 k-mesh, with a search for the band edges over many further k-points): 5 s on 16 vCPUs (Intel Xeon)."]}}